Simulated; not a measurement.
{"formula": "BaAuInSn2", "space_group": "Imm2", "property": "optical response and colour of a metal", "method": {"name": "r²SCAN", "program": "dft", "known_error": "In our tests on 21 metals, its reflectance near 633 nm missed the measured one by 4 percentage points in the median, but by 19 to 28 in copper, TiN and AuAl₂, and in an earlier test by 38 in VN."}, "notes": ["The spectrum is that of independent particles, without local fields or spin–orbit coupling. The free electrons' damping isn't calculated, but taken as 0.1 eV. The transitions between bands are smeared by 0.1 eV, and their lifetimes, which would smooth peaks and dips, are left out.", "A reflectance is a flat surface's at normal incidence, and the colour is that of its mirror reflection in daylight. They and ε are means over polarisations. The film is free-standing and has that mean ε, and the sunlight is AM1.5G. The sphere is far smaller than the wavelength, and a value for a range is a mean over photon energy.", "r²SCAN puts the filled d bands of Au too high, so any transitions from them begin too low, in a true metal by some tenths of an eV.", "The lowest plasmon is taken as the first energy at which ε₁ rises through zero with an ε₂ under 2, or under 5 if that zero is sharp. The strongest peak of energy loss can lie far higher. Over 8 eV ε₁ often grazes zero, so the plasmon can be many eV wide, and another zero could have counted. Its energy hasn't been tested against measurement."], "values": {"unscreened_plasma_energy_of_free_electrons_eV": 4.17, "least_unscreened_plasma_energy_over_polarisations_eV": 3.39, "polarisation_of_plasmon_and_onset": "along b", "lowest_plasmon_eV": 10.92, "interband_onset_eV": null, "reflectance_percent": {"450 nm": 60, "550 nm": 58, "633 nm": 56, "650 nm": 56}, "permittivity_at_633_nm": {"ε1": 0.69, "ε2": 23}, "interband_ε2": {"0.5 eV": 56, "0.75 eV": 34, "1 eV": 22, "1.25 eV": 17, "1.5 eV": 21, "2 eV": 23, "3 eV": 14, "5 eV": 5.0}, "colour_CIELAB": {"L*": 80, "a*": 0, "b*": -2, "C*": 2}, "sunlight_absorbed_by_an_opaque_piece_percent": 40, "daylight_through_a_10_nm_film_percent": 20, "width_of_hyperbolic_range_eV": 0.0, "absorption_of_a_small_sphere_in_water_um2_per_um3": {"400 to 700 nm": 14, "700 to 1350 nm": 5.4}, "mean_interband_ε2_from_800_to_2500_nm": 27}, "structure": {"cell": {"a": 4.902, "b": 5.038, "c": 11.487}, "sites": [["Ba", "2a", 0, 0, 0], ["Au", "2a", 0, 0, 0.3638], ["In", "2b", 0, 0.5, 0.2561], ["Sn", "2a", 0, 0, 0.6006], ["Sn", "2b", 0, 0.5, 0.7495]], "relaxed_in": "r²SCAN", "starting_structure": "a calculated one from the Alexandria database"}, "ground_state": {"method": "r²SCAN", "program": "dft", "energy_above_hull_meV_per_atom": 1, "magnetic_order": "none"}, "notes_on_the_results": {"notes": ["The free electrons' plasma energy is 4.17 eV (3.9 along a, 5.0 along b and 3.4 along c). The plasmon is given for light polarised along b, where the crystal conducts best. With the transitions between bands, the lowest plasmon lies at 10.92 eV, where that polarisation's ε₁ rises through zero and ε₂, with the free electrons' part, is 0.71.", "Up to 8 eV, the mean ε₂ of the transitions between bands has a local peak of 24 at 1.7 eV. For light polarised along b, the ε₂ of the transitions between bands is already over 1 at 0.3 eV, the lowest energy that is looked at, so no onset is given. A clear window, in which it stays under 1 just above the plasmon, is looked for only where the plasmon lies under 5 eV.", "At 633 nm, by axis, ε is 1.1 + 24i along a, −4.7 + 20i along b and 5.6 + 25i along c. Depending on the polarisation, it reflects 56% along a, 58% along b and 54% along c, a contrast of 4 points.", "The absorption of a small sphere of it in water has no strong, clear peak between 0.5 and 5 eV, but rises to 107 μm² per μm³ by 5 eV. The sphere's plasmon needs ε₁ near −3.5 and a small ε₂.", "From 0.78 eV to 2.40 eV, ε₁ is negative for one polarisation and positive for another. But to count as hyperbolic it has to be larger in size than ε₂ in both, and no such range is 0.05 eV wide. Within that stretch it comes nearest at 1.21 eV, where ε is −3.9 + 16i along a, −17 + 22i along b and 12 + 16i along c."]}, "run_times": {"this_property": ["r²SCAN single point with independent-particle optics (5 atoms, 432 k-points, 81 bands, k·p interpolation between the k-points): 83 s on 4 vCPUs (AMD EPYC)."]}}